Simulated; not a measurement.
{"formula": "HgNpO2(TeO3)2", "space_group": "C2/m", "property": "Bader charges", "method": {"name": "r²SCAN+rVV10, with Bader's analysis of the density", "program": "our DFT code", "known_error": "In our tests on over 100 crystals, our DFT code's and VASP's mean charges of an element differed by 0.01 e in the median, and by about 0.3 e at most, in perchlorates, where our DFT code's match a calculation with all the electrons."}, "notes": ["Sites are numbered by element in the order of the structure's list, and are given only where an element's atoms differ by 0.05 e or more.", "A Bader charge is not an oxidation state: in a salt it's usually smaller, and in an alloy it also counts how the atoms share the space.", "Our own script averages the atoms' charges, and gives any maximum of the density on a bond between two like atoms of a non-metal or metalloid to those atoms.", "The values leave out spin–orbit coupling.", "The remaining notes are on the crystal's structure and ground state.", "A partly filled 5f shell has several states in r²SCAN, and a calculation can end in one that is up to 0.1 eV per atom above the lowest, with another gap and another ranking of the magnetic orders.", "The ground state's moments on neptunium are the spins alone, without the orbital moments that spin–orbit coupling brings. The real moments on neptunium, and their order, may be quite different, or they may vanish.", "r²SCAN puts the filled 5f levels of neptunium too high and the empty ones too low, so the real gap may be much wider than r²SCAN's, as it was by 1.5 to 2 eV in our tests of three dioxides.", "With spin–orbit coupling a gap in r²SCAN+rVV10 is usually too narrow, so it needn't be nearer the real one than the gap without.", "r²SCAN+rVV10 can choose the wrong magnetic order, or give one to a crystal that really has none."], "caution": "The crystal's structure or ground state is in some doubt; see the notes after the results.", "structure": {"cell": {"a": 12.505, "b": 5.887, "c": 5.469, "beta": 112.15}, "sites": [["Hg", "2a", 0, 0, 0], ["Np", "2d", 0, 0.5, 0.5], ["Te", "4i", 0.216, 0, 0.7071], ["O", "4i", 0.1624, 0, 0.9879], ["O", "4i", 0.4356, 0, 0.1489], ["O", "8j", 0.1234, 0.2285, 0.4867]], "relaxed_in": "r²SCAN+rVV10", "starting_structure": "a calculated one from the Alexandria database"}, "values": {"mean_charges_e": {"Hg": 1.13, "Np": 2.88, "Te": 2.42, "O": -1.11}, "charges_of_unlike_sites_e": {"O1": -1.12, "O2": -0.91, "O3": -1.2}, "mean_basin_volumes_Å3": {"Hg": 20.4, "Np": 14.4, "Te": 17.7, "O": 14.5}}, "ground_state": {"method": "r²SCAN+rVV10", "program": "our DFT code", "energy_above_hull_meV_per_atom": 8, "magnetic_order": "antiferromagnetic", "kind_of_order_is_decided_in_this_method": false}, "notes_on_the_results": {"notes": ["The remaining notes are on the crystal's structure and ground state.", "The magnetic order is undecided, since the lowest states are too close to rank with confidence."]}, "run_times": {"this_property": ["Our DFT code, r²SCAN+rVV10 single point with Bader charges (24 atoms, 120 k-points, spin-polarised): 93 s on 16 vCPUs (Intel Xeon)."]}}